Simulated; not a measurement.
{"formula": "SrBi2O6", "space_group": "P6_3/mcm", "property": "relaxed structure and formation energy", "method": {"name": "r²SCAN", "program": "dft", "known_error": "On oxides and halides in our tests, it missed measured formation enthalpies by 0.07 eV per atom and volumes by 1% on average. Its competing phases and elements may have used any of our builds. Put on one zero, their energies agreed within 0.13 meV per atom in nine of ten, but about one magnetic run in fifty ended in another state."}, "notes": ["A learned potential took the relaxation's first steps, and DFT finished it. No distortion of lower symmetry was looked for, except any that an order of spins or orbitals brings, so the crystal may be unstable against one.", "The values with spin–orbit coupling rest on a further run, with no atom moved. All the others leave it out. In our tests on four compounds of Pb, formation energies lay 0.12 eV per atom below measured enthalpies on average without the coupling, and 0.03 below with it.", "The hull is built from a list of measured and predicted phases of these elements, in the same method. Most of those were relaxed by a learned potential and then loosely by DFT, which in a few left the potential's cell as it was.", "Without spin–orbit coupling, which lowers free atoms of Tl, Pb, Bi and Po, the cohesive energy is too high.", "The formation energy is relative to fcc Sr (ferromagnetic in r²SCAN, unlike the real metal; the moments lower that metal by about 8 meV per Sr atom), rhombohedral Bi and O₂ molecules.", "The gap in r²SCAN is typically 20 to 30% too narrow, by our tests."], "structure": {"cell": {"a": 5.547, "c": 10.947}, "sites": [["Sr", "2a", 0, 0, 0.25], ["Bi", "4d", "1/3", "2/3", 0], ["O", "12k", 0.3694, 0, 0.1068]], "relaxed_in": "r²SCAN", "before_relaxation": {"source": "a guess, made by putting other elements into another crystal's structure, and relaxing or resizing it with learned potentials", "space_group": "P6_3/mcm", "cell": {"a": 5.536, "c": 11.008}, "sites": [["Sr", "2a", 0, 0, 0.25], ["Bi", "4d", "1/3", "2/3", 0], ["O", "12k", 0.3693, 0, 0.1065]]}}, "values": {"formation_energy_eV_per_atom": -1.483, "energy_above_hull_meV_per_atom": 31, "cohesive_energy_eV_per_atom": 4.08, "band_gap_eV": 1.65, "gap_is_direct": false, "least_direct_gap_eV": 1.97, "density_g_per_cm3": 6.85, "volume_Å3_per_atom": 16.21, "magnetic_order": "none", "formation_energy_with_spin_orbit_eV_per_atom": -1.382, "band_gap_with_spin_orbit_eV": 1.68, "least_direct_gap_with_spin_orbit_eV": 1.98, "dimensions_of_bonding": 3, "is_polar": false, "nearest_neighbours_Å": {"Bi–O": 2.11, "Sr–O": 2.58}, "neighbours": {"Sr": "6 O at 2.58 Å [SrO₆ trigonal prism]", "Bi": "6 O at 2.11 Å [BiO₆ octahedron, angles 81 to 95°]", "O": "2 Bi at 2.11 Å (99° apart) and 1 Sr at 2.58 Å"}, "shortest_distances_of_other_pairs_Å": {"Bi–Bi": 3.2}, "lowest_mixture_of_other_formulas": [{"formula": "Sr2Bi2O7", "space_group": "Imma", "share_of_atoms": 0.611, "formation_energy_eV_per_atom": -1.875, "structure_is_by_analogy": true}, {"formula": "BiO2", "space_group": "C2/c", "share_of_atoms": 0.333, "formation_energy_eV_per_atom": -1.1, "structure_is_from": "the Materials Project"}, {"formula": "O2", "space_group": "C2/m", "share_of_atoms": 0.056, "formation_energy_eV_per_atom": -0.028, "structure_is_from": "the Materials Project"}], "energy_above_that_mixture_meV_per_atom": 31}, "measured": ["Measured on SrBi2O6 (P-31m): optical gap 1.93 eV (diffuse reflectance).", "Measured on SrBi2O6 (P-31m): optical gap 2.0 eV (diffuse reflectance).", "Measured on SrBi2O6 (P-31m): volume 15.77 Å³/atom (diffraction)."], "notes_on_the_results": {"notes": ["Through its 6 O, Sr shares corners with 12 Bi. Through its 6 O, Bi shares edges with 3 Bi, and corners with 6 Sr.", "Another structure of this formula, a measured one (COD 1544910) in space group P-31m, lies 10 meV per atom below the crystal. That structure has a formation energy of −1.493 eV per atom and 16.0 Å³ per atom, and is listed with 9 atoms in its primitive cell. On its own mesh of k-points, that structure's gap is 1.8 eV in r²SCAN.", "The relaxed crystal is itself among the listed phases, one built by analogy with a form of SrAs₂O₆.", "No moments survive from a start with parallel spins.", "The band gap is indirect, from K to Γ. The least direct gap lies at Γ."]}, "run_times": {"relaxation_and_ground_state": ["The learned potential PET-MAD, first guess at the structure, which DFT may not use (18 atoms): 10 s on 4 vCPUs (Intel Xeon).", "r²SCAN single point, 3 runs (18 atoms): from 5 s (32 k-points) to 11 s (196 k-points) on 4 vCPUs (AMD EPYC), summing to 25 s.", "r²SCAN relaxation (18 atoms, 48 k-points, 5 steps): 12 s on 4 vCPUs (AMD EPYC).", "r²SCAN single point with band energies, 3 runs (18 atoms, 48 k-points): from 7 s (bands at 12 k-points) to 17 s (bands at 37 k-points) on 4 vCPUs (AMD EPYC), summing to 36 s.", "r²SCAN+SOC single point with band energies (18 atoms, 32 k-points, bands at 10 k-points): 9 s on 16 vCPUs (AMD EPYC).", "Together these used 7.9 vCPU-minutes."]}}